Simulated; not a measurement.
{"formula": "YRh4Sn3", "space_group": "R-3m", "property": "Bader charges", "method": {"name": "r²SCAN, with Bader's analysis of the density", "program": "our DFT code", "known_error": "In our tests on over 100 crystals, our DFT code's and VASP's mean charges of an element differed by 0.01 e in the median, and by about 0.3 e at most, in perchlorates, where our DFT code's match a calculation with all the electrons."}, "notes": ["Sites are numbered by element in the order of the structure's list, and are given only where an element's atoms differ by 0.05 e or more.", "A Bader charge is not an oxidation state: in a salt it's usually smaller, and in an alloy it also counts how the atoms share the space.", "Our own script averages the atoms' charges, and gives any maximum of the density on a bond between two like atoms of a non-metal or metalloid to those atoms.", "Electrons between the atoms, as in an electride, count as an atom's unless the density has a maximum there.", "The values leave out spin–orbit coupling."], "structure": {"cell": {"a": 4.548, "c": 23.962}, "sites": [["Y", "3a", 0, 0, 0], ["Rh", "6c", 0, 0, 0.1307], ["Rh", "6c", 0, 0, 0.3939], ["Sn", "3b", 0, 0, 0.5], ["Sn", "6c", 0, 0, 0.2542]], "relaxed_in": "r²SCAN", "starting_structure": "a calculated one from the Alexandria database"}, "values": {"mean_charges_e": {"Y": 1.72, "Rh": -0.83, "Sn": 0.53}, "charges_of_unlike_sites_e": {"Rh1": -0.63, "Rh2": -1.03, "Sn1": 0.81, "Sn2": 0.4}, "mean_basin_volumes_Å3": {"Y": 14.2, "Rh": 19.2, "Sn": 17.3}}, "ground_state": {"method": "r²SCAN", "program": "our DFT code", "energy_above_hull_meV_per_atom": 73, "magnetic_order": "none"}, "run_times": {"this_property": ["Our DFT code, r²SCAN single point with Bader charges (8 atoms, 784 k-points): 25 s on 4 vCPUs (AMD EPYC)."]}}